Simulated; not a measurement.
{"formula": "ScNi2Zn4", "space_group": "I4/mmm", "property": "electric field gradients and quadrupole couplings", "method": {"name": "r²SCAN", "program": "our DFT code", "known_error": "In our tests on 74 crystals, 83 quadrupole couplings of various elements lay typically 10% from the measured ones, and within 25% four times in five, though small ones can be far off."}, "notes": ["The gradients are for atoms at rest. Vzz is the tensor's principal value of largest size. A coupling is the size of eQVzz/h, for the isotope's tabulated quadrupole moment Q (Stone, IAEA, INDC(NDS)-0833, 2021).", "The gradient at Ni is less sure than the known error says. In our repeats of gradients over 0.3 × 10²¹ V/m² that passed our other checks, our DFT code's and VASP's sizes differed by over a quarter at 17 of 48 sites of Ni and 12 of 44 of Ir, against 4% of all others."], "caution": "Some of these results are doubtful; see the notes after them.", "structure": {"cell": {"a": 6.238, "c": 4.908}, "sites": [["Sc", "2a", 0, 0, 0], ["Ni", "4d", 0, 0.5, 0.25], ["Zn", "8h", 0.3041, 0.3041, 0]], "relaxed_in": "r²SCAN", "starting_structure": "a calculated one from the Alexandria database"}, "values": {"sites": {"Sc": {"Vzz_1e21_V_per_m2": 1.18, "asymmetry": 0.0, "Vzz_axis": "along c", "isotope": "45Sc", "quadrupole_coupling_size_MHz": 6.29, "highest_NQR_line_MHz": 1.35}, "Ni": {"Vzz_1e21_V_per_m2": -3.74, "asymmetry": 0.0, "isotope": "61Ni", "quadrupole_coupling_size_MHz": 14.7, "highest_NQR_line_MHz": 7.33}, "Zn": {"Vzz_1e21_V_per_m2": -4.07, "asymmetry": 0.56, "isotope": "67Zn", "quadrupole_coupling_size_MHz": 12.0, "highest_NQR_line_MHz": 3.42}}}, "ground_state": {"method": "r²SCAN", "program": "our DFT code", "energy_above_hull_meV_per_atom": 51, "magnetic_order": "none"}, "notes_on_the_results": {"notes": ["At Ni and Zn, a coarser mesh of k-points may change the gradient by up to a quarter, or by 0.04 × 10²¹ V/m² where it is small."]}, "run_times": {"this_property": ["Our DFT code, r²SCAN single point with electric field gradients (7 atoms, 17×17×17 k-mesh): 17 s on 16 vCPUs (AMD EPYC).", "Our DFT code, r²SCAN single point with electric field gradients (7 atoms, 13×13×13 k-mesh): 27 s on 4 vCPUs (AMD EPYC).", "Together these used 6.3 vCPU-minutes."]}}